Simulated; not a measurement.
{"formula": "NdNi4Si", "space_group": "Cmmm", "property": "electric field gradients and quadrupole couplings", "method": {"name": "r²SCAN", "program": "our DFT code", "known_error": "In our tests on 74 crystals, 83 quadrupole couplings of various elements lay typically 10% from the measured ones, and within 25% four times in five, though small ones can be far off."}, "notes": ["The gradients are for atoms at rest. Vzz is the tensor's principal value of largest size. A coupling is the size of eQVzz/h, for the isotope's tabulated quadrupole moment Q (Stone, IAEA, INDC(NDS)-0833, 2021). A site's number counts its element's sites in the structure's order.", "In our tests on five metals of lanthanides with 4f in the core, each relaxed in both codes, our DFT code's and VASP's gradients at atoms other than the lanthanide and Pt differed by up to a quarter, and small ones and their asymmetries by more.", "Any hyperfine field from the 4f moments of Nd is left out.", "The remaining notes are on the crystal's structure and ground state.", "Nd is calculated as trivalent, with its 4f electrons held in the core, so their moment and levels are left out. Its PAW file is pslibrary's, regenerated with an added f projector that was set by agreement with VASP."], "caution": "Some of these results are doubtful; see the notes after them.", "structure": {"cell": {"a": 5.136, "b": 8.215, "c": 3.93}, "sites": [["Nd", "2a", 0, 0, 0], ["Ni", "4f", 0.25, 0.25, 0.5], ["Ni", "4i", 0, 0.3423, 0], ["Si", "2c", 0.5, 0, 0.5]], "relaxed_in": "r²SCAN", "starting_structure": "a calculated one from the Materials Project"}, "values": {"sites": {"Nd": {"Vzz_1e21_V_per_m2": null}, "Ni1": {"Vzz_1e21_V_per_m2": 2.46, "asymmetry": 0.31, "Vzz_axis": "at 55° to its shortest bond (to Si)", "isotope": "61Ni", "quadrupole_coupling_size_MHz": 9.64, "highest_NQR_line_MHz": 4.89}, "Ni2": {"Vzz_1e21_V_per_m2": 0.95, "asymmetry": 0.75, "Vzz_axis": "along a", "isotope": "61Ni", "quadrupole_coupling_size_MHz": 3.73, "highest_NQR_line_MHz": 2.03}, "Si": {"Vzz_1e21_V_per_m2": 2.24, "asymmetry": 0.22}}}, "ground_state": {"method": "r²SCAN", "program": "our DFT code", "energy_above_hull_meV_per_atom": 0, "magnetic_order_without_4f_moments": "none"}, "notes_on_the_results": {"notes": ["In 10²¹ V/m², Vzz comes out as +12.3 (asymmetry 0.19) at Nd. That isn't given as a value, since the 4f electrons are frozen as a round shell, which leaves out their own gradient.", "By Löwdin's projections, Ni1's d orbitals hold 8.88 electrons, and dxy + dx²−y² − (dxz + dyz)/2 − dz² is −0.08, with z along the axis of Vzz; Ni2's d orbitals hold 8.90 electrons, and dxy + dx²−y² − (dxz + dyz)/2 − dz² is −0.07, with z along the axis of Vzz. These counts move charge from anions to cations, so they compare only between sites with like neighbours, and to about 0.03 electron. A positive imbalance makes Vzz more positive, but uneven p orbitals, which aren't counted, often outweigh it.", "The gradient at Ni1 and Ni2 is less sure than the known error says. In our repeats of gradients over 0.3 × 10²¹ V/m² that passed our other checks, our DFT code's and VASP's sizes differed by over a quarter at 17 of 48 sites of Ni and 12 of 44 of Ir, against 4% of all others.", "At Si, a coarser mesh of k-points may change the gradient by up to a quarter, or by 0.04 × 10²¹ V/m² where it is small."]}, "run_times": {"this_property": ["Our DFT code, r²SCAN single point with electric field gradients (6 atoms, 4,800 k-points): 11 s on 16 vCPUs (AMD EPYC).", "Our DFT code, r²SCAN single point with electric field gradients (6 atoms, 2,304 k-points): 38 s on 4 vCPUs (AMD EPYC).", "Our DFT code, r²SCAN single point (6 atoms, 1,100 k-points): 30 s on 4 vCPUs (AMD EPYC).", "Together these used 7.5 vCPU-minutes."]}}